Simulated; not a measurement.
{"formula": "KH4F5", "space_group": "I4_1/a", "property": "point defect", "of": {"defect": "interstitial K"}, "method": {"name": "DD-RSH-CAM supercell at one k-point, with the atoms held where r²SCAN left them after a search in PBEsol, and corrected for its size", "program": "VASP 6.6.1, with our DFT code for the band gap and the permittivities, and pydefect 0.10.1 for the correction"}, "notes": ["Charges from +1 to −1 were calculated, in a supercell of 100 atoms whose images lie 11.7 Å apart. There, at one mean-value k-point, away from Γ, VASP relaxed seven defect structures with PBEsol, and then, with r²SCAN, the best at each charge that the defect held. A relaxation stops, often at its first step in the second functional, once it is predicted to gain under 4 meV more in the first or 8 meV in the second, and that gain is counted. One that runs out of steps may have up to 50 meV left. The size correction (after Kumagai and Oba) uses a static permittivity of 3.5 to 3.9 by axis.", "Only its likeliest places were calculated, so a lower one may have been missed.", "The remaining notes are on the crystal's structure and ground state.", "The gap of a halide in r²SCAN is typically 25 to 35% too narrow, by our tests."], "caution": "Some of these results are doubtful; see the notes after them.", "values": {"stable_charges": null, "transition_levels": null}, "structure": {"origin_choice": 2, "cell": {"a": 6.215, "c": 12.791}, "sites": [["K", "4a", 0, 0.25, 0.125], ["H", "16f", 0.1218, 0.0961, 0.6885], ["F", "4b", 0, 0.25, 0.625], ["F", "16f", 0.2045, 0.4927, 0.2714]], "relaxed_in": "r²SCAN", "starting_structure": "a measured one from the Crystallography Open Database"}, "ground_state": {"method": "r²SCAN", "program": "our DFT code", "energy_above_hull_meV_per_atom": 0, "magnetic_order": "none"}, "notes_on_the_results": {"notes": ["VASP then ran DD-RSH-CAM on two of the defect's structures and on the perfect cell, with the atoms held. Those are the states that were stable in r²SCAN or might become so, and the hybrid hasn't tested any other charge. The valence-band top is the perfect cell's highest level, moved by r²SCAN's step from its k-point to the true top, and the gap of 15.5 eV is DD-RSH-CAM's by our DFT code. DD-RSH-CAM's share of exact exchange falls from 100% at short range to 60% at long range, which is the inverse of the crystal's electronic permittivity, and is half way between at 0.3 Å.", "Its levels in DD-RSH-CAM aren't settled, since at a charge of 0 a carrier has a wide orbital, which in so small a cell gains up to 1.0 eV too much by exchange with itself.", "Counting from the valence-band top, the study from r²SCAN's energies, in HSE06's gap of 9.9 eV, has (+1/0) not settled.", "These further numbers aren't settled. By DD-RSH-CAM's own states, at +1 and 0, (+1/0) lies 1.07 eV below the conduction-band bottom. The energy of so spread an electron depends on the cell. At its one k-point, the perfect crystal's lowest empty level lies 0.40 eV above the conduction-band bottom, and the electron gains up to 0.97 eV by exchange with itself.", "The remaining notes are on the crystal's structure and ground state.", "Its volume ends 8% smaller than in the measured structure from which it began, which is beyond the usual error."], "on_the_method": {"known_error": "This sort of defect wasn't checked systematically, but donors' levels deeper than 0.1 eV were 0.4 eV from measured ones on average, and anion vacancies' 0.2 eV."}}, "run_times": {"this_property": ["Our DFT code, r²SCAN DFPT permittivity and Born charges with their ground state (20 atoms, 36 k-points, further k-points of its own for the field's response): 9 s on 16 vCPUs (AMD EPYC).", "Our DFT code, RPA@r²SCAN dielectric matrix at one q-point with its ground state (20 atoms, 4 k-points, 1,031 empty bands, 150 eV screening cutoff): 26 s on 16 vCPUs (AMD EPYC).", "Our DFT code, DD-RSH-CAM single point (20 atoms, 3×3×3 k-mesh): 26 s on 16 vCPUs (AMD EPYC).", "Our DFT code, DD-RSH-CAM's screened stand-in single point with band energies (20 atoms, 3×3×3 k-mesh, bands at 1 k-point): 35 s on 16 vCPUs (AMD EPYC).", "Our DFT code, r²SCAN single point, 2 runs (20 atoms): 7 s (36 k-points) and 15 s (144 k-points) on 4 vCPUs (AMD EPYC).", "Our DFT code, HSE06 single point with band energies (20 atoms, 3×3×3 k-mesh, bands at 1 k-point): 23 s on 16 vCPUs (AMD EPYC).", "Our DFT code, r²SCAN single point with band energies (20 atoms, 75 k-points, bands at 4 k-points): 7 s on 4 vCPUs (AMD EPYC).", "Our DFT code, r²SCAN DFPT Γ-point phonons, permittivity and Born charges with their ground state (20 atoms, 36 k-points, further k-points of its own for the field's response): 20 s on 16 vCPUs (AMD EPYC).", "pydefect, finite-size charge corrections, 8 runs: 2 to 3 s each on 4 vCPUs (AMD EPYC), summing to 18 s.", "Its runs, timed or not, include those on the perfect crystal, and the semilocal search for the defect's structures."]}}